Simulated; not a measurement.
{"formula": "Y2Mo1.25Ti0.75O7", "space_group": "I4_1/a", "property": "random alloy", "of": {"alloy": "Y2(Mo1-xTix)2O7", "x": 0.375}, "method": {"name": "r²SCAN+U (U = 2.7 eV on Mo and 1.4 eV on Ti) on a special quasirandom cell of 88 atoms, at 0 K and without the entropy of mixing; the gap is HSE06's without spin–orbit coupling, from that cell's highest filled level to its lowest empty one", "program": "The DFT code, and icet 4.0 for the arrangement", "known_error": "In our one test on a magnet of a 4d or 5d metal HSE06's gap was about 2 eV wider than the measured one, and in 44 magnetic insulators of 3d metals it missed by 0.7 eV on average."}, "notes": ["The gap is that of one small arrangement, whose outermost levels may lie on a few atoms, so it can differ in a larger cell.", "In our tests two codes' mixing energies differed by up to 1.3 meV per atom, which here would be 0.03 eV in the interaction parameter.", "r²SCAN+U can choose the wrong magnetic order for an end member, or give one to a crystal that really has none.", "The distances are means over each shared site's 6 nearest atoms.", "The formation energy is relative to hcp Y (ferromagnetic in r²SCAN, unlike the real metal; the moments lower that metal by about 40 meV per Y atom), Mo's fitted energy, Ti's fitted energy and O₂'s fitted energy."], "structure": {"origin_choice": 2, "cell": {"a": 7.231, "c": 10.225}, "sites": [["Y", "8c", 0, 0, 0], [{"Mo": 0.625, "Ti": 0.375}, "8d", 0, 0, 0.5], ["O", "4a", 0, 0.25, 0.125], ["O", "8e", 0, 0.25, 0.4152], ["O", "16f", 0.2092, 0.0388, 0.6279]], "relaxed_in": "r²SCAN+U", "starting_structure": "one between the relaxed Y2Mo2O7 and Y2Ti2O7, both begun in the structure of Y2Mo2O7, which is a measured one from the Crystallography Open Database"}, "values": {"band_gap_eV": 1.32, "mixing_energy_meV_per_atom": 5.8, "interaction_parameter_eV_per_shared_site": 0.136, "formation_energy_eV_per_atom": -3.224, "net_spin_moment_μB_per_atom": 0.23, "mean_sizes_of_spin_moments_in_atomic_spheres_μB": {"Mo": 1.12}, "density_g_per_cm3": 5.54, "volume_Å3_per_atom": 12.15, "volume_above_vegards_law_percent": 0.1, "mean_nearest_neighbour_distances_Å": {"Mo–O": 2.03, "Ti–O": 1.97}}, "ground_state": {"method": "r²SCAN+U", "program": "dft", "energy_above_hull_meV_per_atom": 6}, "notes_on_the_results": {"notes": ["The cell's spins were started in the ferromagnetic order that was found for Y2Mo2O7, with its ions' orbitals filled as in the end members. No other start was tried, so a lower state may exist, and a real alloy's spins may be disordered. The mixing energy is taken from each end member's own lowest state, which for Y2Ti2O7 has no moments.", "The structure is the supercell's average, in Y2Mo2O7's symmetry, and the atoms lie up to 0.13 Å from its sites. A learned potential took the relaxation's first steps, and DFT finished it."]}, "run_times": {"this_property": ["r²SCAN+U single point (22 atoms, 4×4×4 k-mesh, spin-polarised): 73 s on 4 vCPUs (AMD EPYC 7571).", "r²SCAN+U search for the lowest filling of the orbitals, 3 runs (22 atoms, 2×2×2 k-mesh, spin-polarised, light settings): 8 s to 5.0 min each on 4 vCPUs, summing to 6.7 min.", "r²SCAN+U single point, 16 runs: from 9 s (22 atoms, 4×4×4 k-mesh, light settings) to 3.3 min (44 atoms, 32 k-points, spin-polarised, light settings) on 4 vCPUs, summing to 13 min.", "r²SCAN+U single point (44 atoms, 32 k-points, spin-polarised, light settings): 63 s on 16 vCPUs (Intel Xeon).", "r²SCAN+U relaxation, 2 runs (spin-polarised): 20 s (22 atoms, 4×4×4 k-mesh, 5 steps) and 5.1 min (44 atoms, 24 k-points, 9 steps) on 4 vCPUs (AMD EPYC).", "r²SCAN+U relaxation, 6 runs (spin-polarised): from 4 s (22 atoms, 5×5×5 k-mesh, 2 steps) to 11 s (44 atoms, 108 k-points, 2 steps) on one H100 GPU, summing to 40 s.", "r²SCAN+U relaxation (22 atoms, 4×4×4 k-mesh, spin-polarised, 8 steps): 20 s on 16 vCPUs (Intel Xeon 6975P-C).", "r²SCAN+U single point with band energies (22 atoms, 6×6×6 k-mesh, bands at 82 k-points, spin-polarised): 25 s on 16 vCPUs (AMD EPYC).", "r²SCAN+U single point with band energies (22 atoms, 6×6×6 k-mesh, bands at 29 k-points, spin-polarised): 4 s on one H100 GPU.", "The learned potential PET-MAD, first guess at the structure, which DFT may not use (22 atoms): 12 s on 4 vCPUs (AMD EPYC).", "r²SCAN+U single point, 2 runs (22 atoms, spin-polarised): 16 s (3×3×3 k-mesh) and 24 s (4×4×4 k-mesh) on 4 vCPUs (AMD EPYC).", "r²SCAN+U single point (88 atoms, 45 k-points, spin-polarised): 7.1 min on 16 vCPUs (AMD EPYC).", "r²SCAN+U relaxation, 3 runs: from 9 s (22 atoms, 4×4×4 k-mesh, 5 steps) to 9.8 min (88 atoms, 3×3×3 k-mesh, spin-polarised, 7 steps) on 16 vCPUs (AMD EPYC), summing to 10 min.", "r²SCAN+U relaxation (22 atoms, 3×3×3 k-mesh, 5 steps): 16 s on 4 vCPUs (AMD EPYC).", "r²SCAN+U single point with band energies, 4 runs: from 8 s (22 atoms, 144 k-points, bands at 11 k-points) to 8.1 min (88 atoms, 45 k-points, bands at 15 k-points, spin-polarised) on 16 vCPUs (AMD EPYC), summing to 16 min.", "The learned potential PET-OMat, relaxations of the shaken end members, with the choice of their supercell (88 atoms): 1.9 min on 4 vCPUs (AMD EPYC).", "icet and the learned potential PET-OMat, search for a special quasirandom structure, and its relaxation to start DFT from (88 atoms): 41 s on 4 vCPUs (Intel Xeon).", "HSE06 single point with band energies, 2 runs (88 atoms, 8 k-points, bands at 1 k-point, spin-polarised): 4.2 to 5.7 min each on 32 vCPUs (AMD EPYC).", "PBEsol+U single point, 2 runs (88 atoms, 4 k-points, spin-polarised): 20 to 30 s each on 16 vCPUs (AMD EPYC).", "PBEsol+U search for the lowest filling of the orbitals (88 atoms, 4 k-points, spin-polarised, light settings): 26 min on 16 vCPUs (AMD EPYC).", "Together these used 24 vCPU-hours and 44 s of an H100.", "Its runs, timed or not, include those on its pure end members."]}}